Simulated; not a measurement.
{"material": "amorphous La₁O₀.₉₁N₀.₃₉ on monolayer MoTe₂", "family": "amorphous insulators on monolayer channels", "design": {"channel": "MoTe2", "host": "La", "guest": null, "share": 0.3, "nitrogen": 0.3}, "what": "one periodic stack of partly crystallised La₁O₀.₉₁N₀.₃₉ and monolayer MoTe₂, with two interfaces", "formula": "La54Mo12H8N22O52Te24", "method": "A stack is periodic, with one perfect trigonal prismatic sheet of 12 formula units between the two faces of a film of the insulator. The film was melted and quenched alone by the learned potential PET-MAD, with every mass set to 25 u, and four hydrogens on each face, which extra anions balance (two H₂O in an oxide). Restraints kept it within 21 Å, the anions apart, and each hydrogen on an anion near its face. That potential, with D3's dispersion, laid the sheet on the film and set the stack's height. Then r²SCAN+rVV10 relaxed its atoms for up to about eight steps at Γ, and r²SCAN at one other k-point lined up the sheet and the film's middle by the potentials at their atoms. The insulator's edges are medians over 6 cells of the glass alone, which PET-MAD quenched and r²SCAN relaxed. They are from PBE0 with 1/ε∞ of exact exchange, in one snapshot of PET-MAD's zero-point and 300 K vibrations. The sheet is cut from the 2H crystal, as r²SCAN+rVV10 relaxes that. Its edges are the free sheet's in HSE06, each moved as spin–orbit coupling moves r²SCAN's. The code is our DFT code, but for the crystal, the spin–orbit shifts and the glass's ε∞, which are VASP's.", "check_against_measurements": {"summary": "This method failed its check, against 20 barriers for holes by photoemission on MoS₂ and WS₂ of one or more layers. A change of insulator was 1.31 eV off (root mean square), where 0.5 was allowed and predicting no change gives 1.28. The values were 1.0 eV off, and the worst, one each of TiO₂ and ZnO, 2.5 eV. Three changes of channel on silica were 0.95 eV off, against 0.57. Six conduction edges by internal photoemission were from 0.4 eV too low to 1.4 eV too high. These figures are from before hydrogen was tethered to the anions in the melt. The channel's gap, which the barrier for electrons subtracts, is unchecked, as are the density, the permittivity and the bonds.", "properties": {}}, "caveats": ["The barriers rest on the dipoles of the film's faces, which the potential and the assumed amount of hydrogen set, and the standard errors leave that out. The potential feels no long-range field, and nothing keeps a film unpolarised. So a stack's barriers are for the film's middle, between faces whose own can differ by 2 eV. An insulator that is grown on a sheet may meet it quite differently, and its screening of the sheet's gap isn't included.", "A stack has a gap if r²SCAN gives it over 0.3 eV at its one k-point. The others are averaged in, and the mean is unsound if they are the majority.", "By our own rule, a cell is partly crystallised if its cations' strongest Bragg peak is over half a perfect crystal's. Glassy ones have 0.15 to 0.4 of it, and some lie between.", "The hybrid's gaps of these glasses can miss those of real films by about 2 eV either way. Silica's is 9.9 eV against a measured 8.9 (Afanas'ev and Stesmans, 2000).", "The quick quench leaves defects in some films, such as molecules of water, or silicon with under four anions."], "this_stack": {"electron_barrier_ev": null, "hole_barrier_ev": null, "r2scan_gap_at_one_k_point_ev": 0.15}, "mean_of_all_stacks": {"electron_barrier_ev": null, "hole_barrier_ev": null, "percent_with_a_gap": 0.0}, "partly_crystallised": true, "strongest_bragg_peak_of_the_cations": 0.626, "closest_pair_across_without_hydrogen": {"atoms": "Te–N", "angstrom": 2.94}, "hydrogens_on_no_anion": 0, "oxygens_with_two_or_more_hydrogens": 0, "quench_ps": 15.6, "structure_from_learned_potential": {"lattice_angstrom": [[12.271, 0.0, 0.0], [-6.135, 10.627, 0.0], [0.0, 0.0, 26.265]], "sites_fractional": [["Mo", 0.1545, 0.7031, 0.059], ["Te", 0.8187, 0.3624, 0.9938], ["Te", 0.8197, 0.3634, 0.1346], ["Mo", 0.3198, 0.0341, 0.0624], ["Te", 0.9792, 0.6947, 0.9943], ["Te", 0.9841, 0.6991, 0.1264], ["Mo", 0.1549, 0.2014, 0.0653], ["Te", 0.8194, 0.8659, 0.9931], ["Te", 0.822, 0.8659, 0.1332], ["Mo", 0.3233, 0.5314, 0.0619], ["Te", 0.9871, 0.1983, 0.9966], ["Te", 0.9848, 0.1989, 0.1322], ["Mo", 0.4818, 0.8624, 0.0601], ["Te", 0.1534, 0.5299, 0.9931], ["Te", 0.1565, 0.5391, 0.1267], ["Mo", 0.4809, 0.362, 0.0665], ["Te", 0.1554, 0.0387, 0.9953], ["Te", 0.153, 0.0315, 0.1321], ["Mo", 0.6553, 0.7037, 0.0637], ["Te", 0.3199, 0.3625, 0.9952], ["Te", 0.3181, 0.3685, 0.1358], ["Mo", 0.8218, 0.0293, 0.0635], ["Te", 0.4877, 0.6972, 0.9927], ["Te", 0.4862, 0.7015, 0.1294], ["Mo", 0.6553, 0.2001, 0.0641], ["Te", 0.3193, 0.8696, 0.9908], ["Te", 0.3184, 0.8674, 0.1286], ["Mo", 0.8157, 0.5236, 0.0639], ["Te", 0.4884, 0.2022, 0.9966], ["Te", 0.4858, 0.1957, 0.1336], ["Mo", 0.9858, 0.8699, 0.0621], ["Te", 0.648, 0.5284, 0.9998], ["Te", 0.6529, 0.5336, 0.1328], ["Mo", 0.9837, 0.3653, 0.0634], ["Te", 0.6556, 0.0316, 0.9954], ["Te", 0.6502, 0.0251, 0.1282], ["O", 0.1439, 0.0972, 0.8206], ["O", 0.8371, 0.4453, 0.8213], ["La", 0.6037, 0.3381, 0.8411], ["O", 0.5188, 0.2328, 0.3064], ["N", 0.3284, 0.779, 0.2388], ["O", 0.0555, 0.276, 0.343], ["O", 0.9273, 0.6767, 0.5315], ["La", 0.4694, 0.7537, 0.5136], ["La", 0.2519, 0.007, 0.8469], ["O", 0.0809, 0.2091, 0.6775], ["La", 0.8064, 0.7712, 0.491], ["O", 0.7114, 0.4907, 0.2773], ["O", 0.3732, 0.5387, 0.8641], ["O", 0.2953, 0.9501, 0.3478], ["La", 0.5908, 0.6534, 0.6218], ["O", 0.8407, 0.395, 0.3511], ["La", 0.1552, 0.4205, 0.7252], ["La", 0.4865, 0.4448, 0.7277], ["O", 0.3276, 0.5803, 0.3356], ["O", 0.1164, 0.4333, 0.8116], ["O", 0.4692, 0.7574, 0.6063], ["La", 0.8011, 0.7676, 0.7322], ["O", 0.1149, 0.0171, 0.4017], ["O", 0.7794, 0.0929, 0.359], ["La", 0.933, 0.0314, 0.3837], ["La", 0.7939, 0.4435, 0.5088], ["O", 0.0233, 0.7948, 0.2644], ["O", 0.2439, 0.3163, 0.529], ["La", 0.0565, 0.4684, 0.3298], ["La", 0.1577, 0.4484, 0.5104], ["La", 0.6168, 0.999, 0.8226], ["La", 0.0662, 0.8203, 0.3565], ["O", 0.2438, 0.6742, 0.5348], ["La", 0.8375, 0.1055, 0.5221], ["La", 0.3316, 0.15, 0.3687], ["La", 0.6141, 0.9915, 0.4191], ["O", 0.4773, 0.446, 0.5842], ["O", 0.685, 0.5477, 0.8743], ["O", 0.4074, 0.8705, 0.4546], ["La", 0.1184, 0.6918, 0.2342], ["La", 0.155, 0.7779, 0.7317], ["La", 0.8091, 0.7147, 0.2671], ["La", 0.5586, 0.6847, 0.3741], ["La", 0.5949, 0.6919, 0.8484], ["N", 0.1151, 0.4474, 0.2476], ["O", 0.3962, 0.2317, 0.8595], ["La", 0.9332, 0.9914, 0.624], ["La", 0.2669, 0.3382, 0.6186], ["N", 0.0328, 0.595, 0.6609], ["La", 0.246, 0.6574, 0.6261], ["N", 0.7342, 0.8591, 0.6597], ["O", 0.4663, 0.7876, 0.813], ["La", 0.1034, 0.2272, 0.2671], ["N", 0.6421, 0.0923, 0.2517], ["N", 0.5091, 0.1081, 0.6066], ["O", 0.1143, 0.7366, 0.4255], ["La", 0.2726, 0.01, 0.6201], ["La", 0.1646, 0.1116, 0.7316], ["N", 0.9339, 0.973, 0.5327], ["O", 0.2598, 0.6458, 0.7431], ["O", 0.1274, 0.4852, 0.4155], ["O", 0.7153, 0.8696, 0.4273], ["O", 0.2728, 0.335, 0.7627], ["O", 0.9366, 0.3594, 0.5149], ["La", 0.1511, 0.7914, 0.5064], ["La", 0.721, 0.302, 0.2797], ["O", 0.9317, 0.9962, 0.7518], ["La", 0.9373, 0.3607, 0.6184], ["O", 0.3392, 0.2761, 0.4354], ["O", 0.1327, 0.6769, 0.3218], ["O", 0.8228, 0.7789, 0.8218], ["La", 0.573, 0.3354, 0.6164], ["N", 0.0011, 0.1823, 0.4501], ["La", 0.3632, 0.6214, 0.2514], ["O", 0.597, 0.3165, 0.7533], ["La", 0.9245, 0.0029, 0.8432], ["La", 0.1493, 0.1164, 0.4898], ["O", 0.0384, 0.2205, 0.879], ["La", 0.8297, 0.4604, 0.7317], ["O", 0.5763, 0.3179, 0.5248], ["La", 0.2858, 0.7194, 0.3944], ["O", 0.706, 0.9084, 0.8656], ["N", 0.2861, 0.2721, 0.31], ["La", 0.711, 0.9621, 0.2863], ["O", 0.6263, 0.6886, 0.5335], ["O", 0.7966, 0.4361, 0.5932], ["La", 0.4808, 0.4457, 0.4954], ["La", 0.4847, 0.3955, 0.2758], ["N", 0.1498, 0.4436, 0.6012], ["La", 0.4824, 0.7562, 0.725], ["O", 0.3102, 0.8656, 0.6647], ["La", 0.8408, 0.109, 0.7174], ["N", 0.2839, 0.0005, 0.7605], ["O", 0.8318, 0.1422, 0.8069], ["N", 0.6191, 0.1653, 0.8823], ["N", 0.5996, 0.7153, 0.2704], ["La", 0.4234, 0.9619, 0.2847], ["La", 0.2488, 0.3178, 0.852], ["La", 0.7277, 0.5117, 0.3754], ["O", 0.0534, 0.8944, 0.6587], ["O", 0.6993, 0.5437, 0.4598], ["O", 0.9318, 0.6729, 0.7552], ["La", 0.9267, 0.6761, 0.8439], ["N", 0.415, 0.5897, 0.4445], ["O", 0.3812, 0.5256, 0.6767], ["La", 0.9347, 0.3172, 0.853], ["O", 0.5145, 0.873, 0.3429], ["La", 0.4967, 0.0974, 0.5181], ["N", 0.9283, 0.0091, 0.284], ["La", 0.2641, 0.6419, 0.8359], ["O", 0.5269, 0.485, 0.3544], ["N", 0.6991, 0.5517, 0.6722], ["O", 0.0342, 0.8891, 0.886], ["La", 0.61, 0.979, 0.6236], ["La", 0.9047, 0.2903, 0.4205], ["La", 0.4699, 0.1004, 0.7158], ["O", 0.6137, 0.973, 0.5269], ["O", 0.9201, 0.3317, 0.7122], ["O", 0.7022, 0.1917, 0.4572], ["N", 0.2654, 0.0073, 0.529], ["La", 0.9089, 0.6589, 0.6244], ["N", 0.5827, 0.6525, 0.76], ["N", 0.6054, 0.0006, 0.7269], ["N", 0.3601, 0.2148, 0.6661], ["N", 0.8325, 0.1274, 0.6103], ["La", 0.2675, 0.3961, 0.3878], ["N", 0.8281, 0.7203, 0.3551], ["O", 0.1498, 0.7569, 0.8279], ["H", 0.6084, 0.7293, 0.2313], ["H", 0.0947, 0.4226, 0.2103], ["H", 0.9795, 0.9713, 0.269], ["H", 0.6206, 0.0866, 0.2138], ["H", 0.674, 0.5381, 0.9109], ["H", 0.5395, 0.1364, 0.9036], ["H", 0.0304, 0.8832, 0.9224], ["H", 0.6811, 0.1713, 0.9096]]}, "structure_after_r2scan": {"lattice_angstrom": [[12.271, 0.0, 0.0], [-6.135, 10.627, 0.0], [0.0, 0.0, 26.265]], "sites_fractional": [["Mo", 0.1334, 0.7352, 0.06], ["Te", 0.8068, 0.3948, 0.9845], ["Te", 0.8086, 0.3957, 0.1411], ["Mo", 0.2919, 0.0601, 0.0608], ["Te", 0.9524, 0.7217, 0.9982], ["Te", 0.9566, 0.7243, 0.1266], ["Mo", 0.1367, 0.2376, 0.0629], ["Te", 0.8038, 0.9014, 0.9921], ["Te", 0.8007, 0.8988, 0.1339], ["Mo", 0.3191, 0.5637, 0.0601], ["Te", 0.9664, 0.232, 0.994], ["Te", 0.9678, 0.2327, 0.132], ["Mo", 0.4474, 0.8715, 0.061], ["Te", 0.1376, 0.5628, 0.9948], ["Te", 0.1408, 0.5655, 0.1215], ["Mo", 0.4624, 0.3911, 0.0635], ["Te", 0.1322, 0.0698, 0.9937], ["Te", 0.1348, 0.0683, 0.1315], ["Mo", 0.6311, 0.7495, 0.0623], ["Te", 0.3048, 0.3929, 0.9919], ["Te", 0.3052, 0.3984, 0.1327], ["Mo", 0.8121, 0.0638, 0.0632], ["Te", 0.4684, 0.7299, 0.9875], ["Te", 0.4653, 0.7296, 0.1341], ["Mo", 0.6554, 0.262, 0.0628], ["Te", 0.2958, 0.8977, 0.9908], ["Te", 0.2959, 0.8984, 0.1296], ["Mo", 0.7932, 0.5305, 0.0633], ["Te", 0.4704, 0.2296, 0.9954], ["Te", 0.4675, 0.2252, 0.1305], ["Mo", 0.966, 0.9065, 0.0631], ["Te", 0.636, 0.5692, 0.0012], ["Te", 0.6365, 0.5694, 0.1275], ["Mo", 0.9558, 0.3915, 0.0622], ["Te", 0.6323, 0.0637, 0.0017], ["Te", 0.6264, 0.0606, 0.122], ["O", 0.1479, 0.0849, 0.8208], ["O", 0.8392, 0.4268, 0.8234], ["La", 0.6075, 0.3252, 0.842], ["O", 0.5306, 0.2444, 0.2969], ["N", 0.3431, 0.8068, 0.2258], ["O", 0.0526, 0.2819, 0.3357], ["O", 0.9306, 0.663, 0.5331], ["La", 0.4854, 0.7483, 0.5116], ["La", 0.2606, 0.997, 0.8451], ["O", 0.0738, 0.1874, 0.6757], ["La", 0.8107, 0.7555, 0.4916], ["O", 0.7339, 0.5143, 0.2782], ["O", 0.3786, 0.5272, 0.8651], ["O", 0.3341, 0.9788, 0.3492], ["La", 0.5903, 0.6384, 0.6231], ["O", 0.8481, 0.3952, 0.3467], ["La", 0.1553, 0.4117, 0.7256], ["La", 0.4844, 0.431, 0.7301], ["O", 0.3324, 0.5697, 0.3424], ["O", 0.1218, 0.4176, 0.8144], ["O", 0.4774, 0.7455, 0.604], ["La", 0.8094, 0.7575, 0.7342], ["O", 0.1397, 0.0264, 0.3968], ["O", 0.7851, 0.0669, 0.3625], ["La", 0.9468, 0.0143, 0.3815], ["La", 0.8, 0.4285, 0.5094], ["O", 0.0498, 0.8095, 0.2685], ["O", 0.2471, 0.3031, 0.5296], ["La", 0.0653, 0.4781, 0.3261], ["La", 0.1558, 0.429, 0.5097], ["La", 0.6164, 0.9817, 0.8277], ["La", 0.108, 0.8373, 0.3567], ["O", 0.2438, 0.6557, 0.5318], ["La", 0.8307, 0.0874, 0.517], ["La", 0.3606, 0.1755, 0.3643], ["La", 0.5954, 0.981, 0.4102], ["O", 0.4792, 0.4316, 0.5871], ["O", 0.6907, 0.5312, 0.8778], ["O", 0.4068, 0.8601, 0.4555], ["La", 0.1315, 0.7038, 0.2294], ["La", 0.1603, 0.7633, 0.7321], ["La", 0.8363, 0.7426, 0.2714], ["La", 0.5533, 0.6663, 0.3807], ["La", 0.5991, 0.6755, 0.8492], ["N", 0.1325, 0.4712, 0.2449], ["O", 0.4003, 0.233, 0.8546], ["La", 0.9371, 0.9846, 0.6208], ["La", 0.2671, 0.3225, 0.6196], ["N", 0.0436, 0.5781, 0.6601], ["La", 0.2569, 0.6415, 0.6247], ["N", 0.7395, 0.8534, 0.6613], ["O", 0.4723, 0.7726, 0.815], ["La", 0.1134, 0.2382, 0.2635], ["N", 0.6659, 0.1015, 0.2541], ["N", 0.5179, 0.1027, 0.6156], ["O", 0.1096, 0.722, 0.4257], ["La", 0.274, 0.9912, 0.6232], ["La", 0.162, 0.0955, 0.7322], ["N", 0.936, 0.9628, 0.5277], ["O", 0.2616, 0.6323, 0.7464], ["O", 0.1158, 0.4714, 0.4154], ["O", 0.6624, 0.8405, 0.4388], ["O", 0.2694, 0.3198, 0.7598], ["O", 0.9317, 0.3338, 0.515], ["La", 0.152, 0.7765, 0.5084], ["La", 0.731, 0.3179, 0.2728], ["O", 0.9325, 0.9804, 0.7546], ["La", 0.9354, 0.3349, 0.6187], ["O", 0.3496, 0.2711, 0.4374], ["O", 0.1796, 0.6946, 0.318], ["O", 0.8279, 0.7635, 0.8233], ["La", 0.5821, 0.3284, 0.6184], ["N", 0.0235, 0.1837, 0.4425], ["La", 0.3799, 0.6603, 0.2648], ["O", 0.6021, 0.3055, 0.7524], ["La", 0.9295, 0.988, 0.8466], ["La", 0.1594, 0.1084, 0.4883], ["O", 0.0414, 0.2026, 0.8834], ["La", 0.8299, 0.4404, 0.7333], ["O", 0.5851, 0.3063, 0.5269], ["La", 0.2798, 0.6908, 0.4039], ["O", 0.7075, 0.8905, 0.8695], ["N", 0.2947, 0.2867, 0.3067], ["La", 0.7225, 0.9593, 0.2857], ["O", 0.6285, 0.6679, 0.5343], ["O", 0.8047, 0.4215, 0.5948], ["La", 0.486, 0.4333, 0.4973], ["La", 0.5044, 0.4276, 0.2771], ["N", 0.1511, 0.425, 0.602], ["La", 0.4841, 0.7439, 0.7271], ["O", 0.323, 0.8475, 0.666], ["La", 0.8405, 0.0906, 0.7213], ["N", 0.2847, 0.987, 0.7584], ["O", 0.8327, 0.1245, 0.811], ["N", 0.5584, 0.1177, 0.8811], ["N", 0.6026, 0.6975, 0.2729], ["La", 0.439, 0.9842, 0.2779], ["La", 0.2502, 0.3059, 0.8509], ["La", 0.7596, 0.5302, 0.3751], ["O", 0.0519, 0.8747, 0.66], ["O", 0.709, 0.5343, 0.459], ["O", 0.9333, 0.6543, 0.7552], ["La", 0.9323, 0.6619, 0.845], ["N", 0.4024, 0.5689, 0.448], ["O", 0.3798, 0.5169, 0.6769], ["La", 0.9398, 0.3021, 0.8556], ["O", 0.5142, 0.8629, 0.3285], ["La", 0.4985, 0.0856, 0.5186], ["N", 0.941, 0.0048, 0.2814], ["La", 0.2684, 0.6294, 0.8377], ["O", 0.5498, 0.4789, 0.3593], ["N", 0.7014, 0.5369, 0.6703], ["O", 0.0462, 0.8801, 0.8866], ["La", 0.6105, 0.9635, 0.6241], ["La", 0.9043, 0.2709, 0.4137], ["La", 0.479, 0.0846, 0.7171], ["O", 0.6065, 0.9704, 0.5326], ["O", 0.9211, 0.3143, 0.7139], ["O", 0.6978, 0.1734, 0.4527], ["N", 0.27, 0.9926, 0.5331], ["La", 0.9145, 0.6427, 0.626], ["N", 0.5879, 0.6386, 0.7599], ["N", 0.6068, 0.9877, 0.7322], ["N", 0.3556, 0.2026, 0.6628], ["N", 0.832, 0.1072, 0.6054], ["La", 0.2493, 0.3744, 0.3913], ["N", 0.8561, 0.7506, 0.3597], ["O", 0.1546, 0.7443, 0.8283], ["H", 0.6057, 0.6969, 0.2333], ["H", 0.1382, 0.4583, 0.2067], ["H", 0.0113, 0.9847, 0.2718], ["H", 0.6587, 0.0861, 0.2155], ["H", 0.6748, 0.5333, 0.9138], ["H", 0.4957, 0.1268, 0.9039], ["H", 0.0389, 0.8668, 0.9228], ["H", 0.6189, 0.118, 0.9082]]}, "definitions": "The barrier for holes is the channel's valence edge less the insulator's, and that for electrons is the insulator's conduction edge less the channel's. By our own rule, the glass's valence edge passes over one filled level for every 20 anions, which in oxides usually puts it 0.2 to 0.7 eV under the highest, and with nitrogen can put it further. Its conduction edge passes over up to as many empty levels that are spread over fewer than ten atoms.", "notes_on_the_results": {"why_null": "Most of this design's stacks have no gap, so charge can cross their interfaces and pin the line-up. The mean barriers are left null, as are those of each stack with no gap."}, "run_times": ["r²SCAN and HSE06 on the channel in our DFT code, 2 runs (3 to 12 atoms): 17 to 235 s each on 16 vCPUs (AMD EPYC, Intel Xeon).", "melt, quench and vibrations of the glass with PET-MAD, 6 runs (92 atoms): 809 to 1,671 s each on 4 vCPUs (AMD EPYC, Intel Xeon).", "r²SCAN relaxation of the glass in our DFT code, 6 runs (92 atoms): 412 to 1,314 s each on 16 vCPUs (AMD EPYC).", "levels of the glass in our DFT code, once with HSE06 and twice with dielectric-dependent PBE0, 6 runs (92 atoms): 327 to 481 s each on 16 vCPUs (AMD EPYC).", "melt and quench of the film with PET-MAD, 16 runs (136 atoms): 1,942 to 4,006 s each on 4 vCPUs (AMD EPYC).", "relaxation of the sheet on the film with PET-MAD and D3, 16 runs (172 atoms): 446 to 1,077 s each on 4 vCPUs (AMD EPYC).", "r²SCAN+rVV10 relaxation of the stack in our DFT code, 16 runs (172 atoms): 159 to 588 s each on 16 vCPUs (AMD EPYC, Intel Xeon)."]}